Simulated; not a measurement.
{"formula": "La2AuGaSe5", "space_group": "Cmc2_1", "property": "refractive index and optical absorption", "method": {"name": "r²SCAN+rVV10 by independent particles, moved to HSE06's gap, without excitons, local fields, phonons or spin–orbit coupling", "program": "dft", "known_error": "In our tests on 54 crystals with direct gaps over 1.2 eV, it missed the refractive index measured below the gap by 3% on average, while Abbe numbers were about a quarter too high, and absorption near the edge was often only half the measured."}, "notes": ["If p, d or f levels of Au form a band edge, spin–orbit coupling mixes them, which can brighten a weak or forbidden transition, though not one that parity forbids, and can shrink the spread between polarisations. r²SCAN+rVV10 misplaces the f levels of La, so the transitions from or to them are unreliable.", "The onsets share the error of HSE06's gap. In our tests on 150 semiconductors to which it gave 1 to 4 eV, HSE06 missed the measured gap by 0.3 eV on average, and was up to about 1 eV too narrow in ionic ones."], "caution": "Some of these results are doubtful; see the notes after them.", "structure": {"cell": {"a": 4.177, "b": 18.434, "c": 11.741}, "sites": [["La", "4a", 0, 0.1144, 0], ["La", "4a", 0, 0.1169, 0.3846], ["Au", "4a", 0, 0.2523, 0.5912], ["Ga", "4a", 0, 0.4105, 0.216], ["Se", "4a", 0, 0.0392, 0.6308], ["Se", "4a", 0, 0.3093, 0.3458], ["Se", "4a", 0, 0.3167, 0.0368], ["Se", "4a", 0, 0.3703, 0.692], ["Se", "4a", 0, 0.4928, 0.3981]], "relaxed_in": "r²SCAN+rVV10", "starting_structure": "a calculated one from the Alexandria database"}, "values": {"refractive_index_at_long_wavelengths": 3.03, "electronic_permittivity": 9.2, "refractive_index_at_589_nm": 3.52, "refractive_index_at_589_nm_by_polarisation": {"along a": 3.67, "along b": 3.39, "along c": 3.49}, "birefringence_at_long_wavelengths": 0.038, "birefringence_at_589_nm": 0.274, "abbe_number": null, "onset_of_direct_absorption_at_1_per_μm_eV": 1.47, "onset_above_band_gap_eV": 0.37, "onset_of_direct_absorption_at_10_per_μm_eV": 2.48, "direct_absorption_at_589_nm_per_μm": 4.9, "efficiency_of_an_ideal_solar_cell_0.5_μm_thick_by_direct_absorption_percent": 23.9}, "ground_state": {"method": "r²SCAN+rVV10", "program": "dft", "energy_above_hull_meV_per_atom": 92, "magnetic_order": "none"}, "notes_on_the_results": {"notes": ["Every transition is moved up by 0.42 eV, which makes the least direct gap 1.10 eV, as in HSE06. That is also its band gap.", "The transition across r²SCAN+rVV10's least direct gap, at Γ, is weak: its Kane energy 2|p|²/m is 0.19 eV, as a mean over polarisations (0.56 along a, 0.00 along b and 0.00 along c). The first transition at that point whose mean Kane energy is 1 eV or more lies 1.38 eV higher.", "Direct absorption that is under 1 per μm, but can still matter in a thick piece, begins at the least direct gap of 1.10 eV.", "Some polarisation reaches 1 per μm at 1.23 eV, and at 1.90 eV all of them do, a spread of 0.67 eV. By axis, it is first reached at 1.90 eV along a, 1.23 eV along b and 1.55 eV along c.", "Up to 8 eV, the mean ε₂, smoothed by 0.1 eV, has a peak of 11 at 4.9 eV.", "Light of 589 nm lies above the direct gap, so the index there is the real part of a complex one, which we haven't tested and which can change fast with the wavelength. The mean index rises by 0.3126 from 656 to 486 nm, for an Abbe number of 8.0, which doesn't count, since the crystal absorbs at or near those wavelengths.", "Sunlight (AM1.5G) offers 44.3 mA/cm² above the band gap of 1.10 eV, of which a film 500 nm thick on a mirror, with no reflection at its front, absorbs 32.5. With only the radiative loss of a perfect absorber with that gap, a film's efficiency would be 23.9%.", "Spin–orbit coupling, which is left out, narrows the least direct gap by 0.07 eV, and may move the onsets by as much.", "The remaining notes are on the crystal's structure and ground state.", "At its size, the gap in r²SCAN+rVV10 is typically 20 to 40% too narrow, by our tests, and can be under half the real one."]}, "run_times": {"this_property": ["HSE06 single point with band energies (18 atoms, 60 k-points, bands at 3 k-points): 54 s on 32 vCPUs (AMD EPYC).", "r²SCAN+rVV10 single point with independent-particle optics (18 atoms, 80 k-points, 265 bands, k·p interpolation between the k-points): 94 s on 16 vCPUs (AMD EPYC).", "r²SCAN+rVV10 single point with independent-particle optics (18 atoms, 80 k-points, 1 k-point for the optics, 75 empty bands): 46 s on 16 vCPUs (AMD EPYC).", "Together these used 66 vCPU-minutes."]}}